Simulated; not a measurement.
{"formula": "Ta9O21(PO4)", "space_group": "I-4", "property": "Raman spectrum", "method": {"name": "harmonic modes at Γ, from force constants, Born charges and Raman tensors by perturbation theory in r²SCAN, with Placzek's formula for a powder's areas at 532 nm and 300 K, off resonance", "program": "The DFT code, with our own scripts for the modes, their symmetries and their areas", "known_error": "In our tests on 40 insulators, half of 110 measured Raman lines were met within 1.4%, and nine in ten within 7%; the line of largest area was the one that is measured strongest in 8 of 10 crystals (whose spectra we took from memory), and no efficiency was set against a measured one."}, "notes": ["Strongest means of largest area. Widths aren't calculated, and a narrow line may stand taller.", "Only a few kinds of bond are examined in naming a mode's motion, so it may also stretch others.", "Stability away from Γ wasn't calculated.", "The values leave out spin–orbit coupling.", "The remaining notes are on the crystal's structure and ground state.", "In a wide-gap oxide of Ti, V, Nb, Ta, Mo or W, the gap in r²SCAN is typically 0 to 15% below the measured edge of absorption, by our tests."], "caution": "Some of these results are doubtful; see the notes after them.", "structure": {"cell": {"a": 15.613, "c": 3.832}, "sites": [["Ta", "2a", 0, 0, 0], ["Ta", "8g", 0.1067, 0.2198, 0.9915], ["Ta", "8g", 0.1151, 0.6724, 0.0025], ["P", "2c", 0, 0.5, 0.25], ["O", "2b", 0, 0, 0.5], ["O", "8g", 0.0097, 0.7211, 0.9921], ["O", "8g", 0.0525, 0.4359, 0.468], ["O", "8g", 0.054, 0.1154, 0.9969], ["O", "8g", 0.1135, 0.2531, 0.4904], ["O", "8g", 0.1446, 0.6556, 0.5109], ["O", "8g", 0.1757, 0.78, 0.0175]], "relaxed_in": "r²SCAN", "starting_structure": "a calculated one from the Materials Project"}, "values": {"lines_allowed_by_symmetry": 76, "strongest_line_cm-1": 665, "strongest_line_percent_of_area": 16, "strongest_line_efficiency_1e-9_per_cm_per_sr": 270, "total_efficiency_1e-9_per_cm_per_sr": 1700, "lines": [{"frequency_cm-1": 15, "symmetry": "B", "area_percent_of_strongest": null, "kinetic_energy_and_motion": "Ta 97%"}, {"frequency_cm-1": 59, "symmetry": "A", "area_percent_of_strongest": "<1", "kinetic_energy_and_motion": "Ta 90%"}, {"frequency_cm-1": 63, "symmetry": "E", "area_percent_of_strongest": 7, "kinetic_energy_and_motion": "Ta 92%"}, {"frequency_cm-1": 78, "symmetry": "B", "area_percent_of_strongest": 14, "kinetic_energy_and_motion": "Ta 91%"}, {"frequency_cm-1": 84, "symmetry": "E", "area_percent_of_strongest": "<1", "kinetic_energy_and_motion": "Ta 87%"}, {"frequency_cm-1": 88, "symmetry": "A", "area_percent_of_strongest": 41, "kinetic_energy_and_motion": "Ta 84%, O 16%"}, {"frequency_cm-1": 93, "symmetry": "B", "area_percent_of_strongest": "<1", "kinetic_energy_and_motion": "Ta 77%, O 22%"}, {"frequency_cm-1": 106, "symmetry": "E", "area_percent_of_strongest": 74, "kinetic_energy_and_motion": "Ta 94%"}, {"frequency_cm-1": 107, "symmetry": "A", "area_percent_of_strongest": 1, "kinetic_energy_and_motion": "Ta 81%, O 19%"}, {"frequency_cm-1": 109, "symmetry": "A", "area_percent_of_strongest": 8, "kinetic_energy_and_motion": "O 69%, Ta 31%"}, {"frequency_cm-1": 141, "symmetry": "E", "area_percent_of_strongest": "<1", "kinetic_energy_and_motion": "O 56%, Ta 44%"}, {"frequency_cm-1": 144, "symmetry": "B", "area_percent_of_strongest": "<1", "kinetic_energy_and_motion": "O 42%, Ta 39%, P 19%"}, {"frequency_cm-1": 147, "symmetry": "A", "area_percent_of_strongest": 3, "kinetic_energy_and_motion": "Ta 74%, O 26%"}, {"frequency_cm-1": 155, "symmetry": "B", "area_percent_of_strongest": 2, "kinetic_energy_and_motion": "Ta 63%, O 30%"}, {"frequency_cm-1": 165, "symmetry": "B", "area_percent_of_strongest": "<1", "kinetic_energy_and_motion": "O 81%, Ta 18%"}, {"frequency_cm-1": 172, "symmetry": "B", "area_percent_of_strongest": 2, "kinetic_energy_and_motion": "Ta 59%, O 40%"}, {"frequency_cm-1": 173, "symmetry": "E", "area_percent_of_strongest": "<1", "kinetic_energy_and_motion": "Ta 53%, O 46%"}, {"frequency_cm-1": 180, "symmetry": "A", "area_percent_of_strongest": 12, "kinetic_energy_and_motion": "O 61%, Ta 39%"}, {"frequency_cm-1": 188, "symmetry": "A", "area_percent_of_strongest": 11, "kinetic_energy_and_motion": "O 53%, Ta 47%"}, {"frequency_cm-1": 194, "symmetry": "E", "area_percent_of_strongest": "<1", "kinetic_energy_and_motion": "O 72%, Ta 20%"}, {"frequency_cm-1": 200, "symmetry": "E", "area_percent_of_strongest": "<1", "kinetic_energy_and_motion": "O 73%, Ta 26%"}, {"frequency_cm-1": 213, "symmetry": "E", "area_percent_of_strongest": 19, "kinetic_energy_and_motion": "O 94%"}, {"frequency_cm-1": 228, "symmetry": "B", "area_percent_of_strongest": "<1", "kinetic_energy_and_motion": "Ta 65%, O 35%"}, {"frequency_cm-1": 232, "symmetry": "E", "area_percent_of_strongest": "<1", "kinetic_energy_and_motion": "Ta 51%, O 48%"}, {"frequency_cm-1": 232, "symmetry": "A", "area_percent_of_strongest": 1, "kinetic_energy_and_motion": "O 88%"}, {"frequency_cm-1": 235, "symmetry": "B", "area_percent_of_strongest": "<1", "kinetic_energy_and_motion": "O 88%"}, {"frequency_cm-1": 237, "symmetry": "A", "area_percent_of_strongest": "<1", "kinetic_energy_and_motion": "O 64%, Ta 36%"}, {"frequency_cm-1": 248, "symmetry": "B", "area_percent_of_strongest": 8, "kinetic_energy_and_motion": "O 73%, Ta 27%"}, {"frequency_cm-1": 249, "symmetry": "A", "area_percent_of_strongest": 16, "kinetic_energy_and_motion": "O 61%, Ta 39%"}, {"frequency_cm-1": 251, "symmetry": "E", "area_percent_of_strongest": 3, "kinetic_energy_and_motion": "O 53%, Ta 46%"}, {"frequency_cm-1": 259, "symmetry": "B", "area_percent_of_strongest": "<1", "kinetic_energy_and_motion": "O 96%"}, {"frequency_cm-1": 260, "symmetry": "E", "area_percent_of_strongest": 4, "kinetic_energy_and_motion": "O 80%, Ta 20%"}, {"frequency_cm-1": 262, "symmetry": "E", "area_percent_of_strongest": 6, "kinetic_energy_and_motion": "O 75%, Ta 25%"}, {"frequency_cm-1": 268, "symmetry": "B", "area_percent_of_strongest": 5, "kinetic_energy_and_motion": "O 83%, Ta 17%"}, {"frequency_cm-1": 278, "symmetry": "A", "area_percent_of_strongest": 31, "kinetic_energy_and_motion": "O 94%"}, {"frequency_cm-1": 279, "symmetry": "A", "area_percent_of_strongest": 12, "kinetic_energy_and_motion": "O 95%"}, {"frequency_cm-1": 280, "symmetry": "E", "area_percent_of_strongest": 16, "kinetic_energy_and_motion": "O 96%"}, {"frequency_cm-1": 286, "symmetry": "B", "area_percent_of_strongest": 2, "kinetic_energy_and_motion": "O 98%"}, {"frequency_cm-1": 292, "symmetry": "A", "area_percent_of_strongest": 4, "kinetic_energy_and_motion": "O 92%"}, {"frequency_cm-1": 294, "symmetry": "E", "area_percent_of_strongest": 6, "kinetic_energy_and_motion": "O 87%"}, {"frequency_cm-1": 316, "symmetry": "E", "area_percent_of_strongest": "<1", "kinetic_energy_and_motion": "O 94%"}, {"frequency_cm-1": 343, "symmetry": "A", "area_percent_of_strongest": 6, "kinetic_energy_and_motion": "O 98%"}, {"frequency_cm-1": 353, "symmetry": "E", "area_percent_of_strongest": "<1", "kinetic_energy_and_motion": "O 98%"}, {"frequency_cm-1": 371, "symmetry": "A", "area_percent_of_strongest": 8, "kinetic_energy_and_motion": "O 93%"}, {"frequency_cm-1": 379, "symmetry": "E", "area_percent_of_strongest": "<1", "kinetic_energy_and_motion": "O 93%"}, {"frequency_cm-1": 380, "symmetry": "B", "area_percent_of_strongest": 1, "kinetic_energy_and_motion": "O 89%"}, {"frequency_cm-1": 397, "symmetry": "B", "area_percent_of_strongest": "<1", "kinetic_energy_and_motion": "O 92%"}, {"frequency_cm-1": 403, "symmetry": "B", "area_percent_of_strongest": 1, "kinetic_energy_and_motion": "O 90%"}, {"frequency_cm-1": 423, "symmetry": "A", "area_percent_of_strongest": "<1", "kinetic_energy_and_motion": "O 83%, Ta 17%"}, {"frequency_cm-1": 451, "symmetry": "E", "area_percent_of_strongest": "<1", "kinetic_energy_and_motion": "O 81%, Ta 16%"}, {"frequency_cm-1": 452, "symmetry": "B", "area_percent_of_strongest": "<1", "kinetic_energy_and_motion": "O 96%; bends PO₄ groups"}, {"frequency_cm-1": 469, "symmetry": "E", "area_percent_of_strongest": "<1", "kinetic_energy_and_motion": "O 95%"}, {"frequency_cm-1": 471, "symmetry": "A", "area_percent_of_strongest": 9, "kinetic_energy_and_motion": "O 95%; bends PO₄ groups"}, {"frequency_cm-1": 481, "symmetry": "B", "area_percent_of_strongest": 1, "kinetic_energy_and_motion": "O 94%"}, {"frequency_cm-1": 482, "symmetry": "A", "area_percent_of_strongest": 12, "kinetic_energy_and_motion": "O 97%"}, {"frequency_cm-1": 511, "symmetry": "E", "area_percent_of_strongest": 4, "kinetic_energy_and_motion": "O 96%; stretches Ta–O"}, {"frequency_cm-1": 522, "symmetry": "B", "area_percent_of_strongest": "<1", "kinetic_energy_and_motion": "O 96%; stretches Ta–O"}, {"frequency_cm-1": 525, "symmetry": "A", "area_percent_of_strongest": 2, "kinetic_energy_and_motion": "O 97%; stretches Ta–O"}, {"frequency_cm-1": 540, "symmetry": "B", "area_percent_of_strongest": "<1", "kinetic_energy_and_motion": "O 99%; stretches Ta–O"}, {"frequency_cm-1": 589, "symmetry": "E", "area_percent_of_strongest": "<1", "kinetic_energy_and_motion": "O 70%, P 28%; bends PO₄ groups"}, {"frequency_cm-1": 589, "symmetry": "B", "area_percent_of_strongest": "<1", "kinetic_energy_and_motion": "O 75%, P 24%; bends PO₄ groups"}, {"frequency_cm-1": 655, "symmetry": "A", "area_percent_of_strongest": 4, "kinetic_energy_and_motion": "O 99%; stretches Ta–O"}, {"frequency_cm-1": 656, "symmetry": "B", "area_percent_of_strongest": "<1", "kinetic_energy_and_motion": "O 99%; stretches Ta–O"}, {"frequency_cm-1": 663, "symmetry": "E", "area_percent_of_strongest": 89, "kinetic_energy_and_motion": "O 99%; stretches Ta–O"}, {"frequency_cm-1": 665, "symmetry": "A", "area_percent_of_strongest": 100, "kinetic_energy_and_motion": "O 96%; stretches Ta–O"}, {"frequency_cm-1": 695, "symmetry": "E", "area_percent_of_strongest": "<1", "kinetic_energy_and_motion": "O 95%; stretches Ta–O"}, {"frequency_cm-1": 723, "symmetry": "B", "area_percent_of_strongest": 6, "kinetic_energy_and_motion": "O 93%; stretches Ta–O"}, {"frequency_cm-1": 796, "symmetry": "E", "area_percent_of_strongest": "<1", "kinetic_energy_and_motion": "O 95%; stretches Ta–O"}, {"frequency_cm-1": 815, "symmetry": "B", "area_percent_of_strongest": 2, "kinetic_energy_and_motion": "O 89%; stretches Ta–O"}, {"frequency_cm-1": 949, "symmetry": "A", "area_percent_of_strongest": 26, "kinetic_energy_and_motion": "O 98%; stretches Ta–O"}, {"frequency_cm-1": 962, "symmetry": "E", "area_percent_of_strongest": "<1", "kinetic_energy_and_motion": "O 86%; stretches Ta–O"}, {"frequency_cm-1": 970, "symmetry": "B", "area_percent_of_strongest": "<1", "kinetic_energy_and_motion": "O 86%; stretches Ta–O"}, {"frequency_cm-1": 1028, "symmetry": "A", "area_percent_of_strongest": "<1", "kinetic_energy_and_motion": "O 100%; stretches P–O symmetrically"}, {"frequency_cm-1": 1042, "symmetry": "A", "area_percent_of_strongest": 16, "kinetic_energy_and_motion": "O 97%; stretches Ta–O"}, {"frequency_cm-1": 1050, "symmetry": "B", "area_percent_of_strongest": 13, "kinetic_energy_and_motion": "O 84%; stretches Ta–O"}, {"frequency_cm-1": 1094, "symmetry": "E", "area_percent_of_strongest": "<1", "kinetic_energy_and_motion": "O 72%, P 26%; stretches P–O antisymmetrically"}], "optical_modes_by_where_symmetry_allows_them": {"Raman": "24A", "Raman and infrared": "26B + 26E"}, "mean_electronic_permittivity": 4.46}, "ground_state": {"method": "r²SCAN", "program": "dft", "energy_above_hull_meV_per_atom": 0, "magnetic_order": "none"}, "notes_on_the_results": {"notes": ["Its lines under 50 cm⁻¹ aren't counted among the strongest, in the shares or in the efficiencies. They lie close to the laser's own line, and their areas go nearly as the inverse square of an unsure frequency. As calculated, and in percent of the strongest line above 50 cm⁻¹, the area is under 1 at 15 cm⁻¹.", "The line at 663 cm⁻¹ is 89% as strong as the strongest, so a small error could make them change places.", "In the vibration at 665 cm⁻¹, with the largest move of an atom taken as 0.1 Å, the first-order changes of length include −0.10 to +0.10 Å for Ta–O (1.81 to 2.04 Å long, and changing most at 1.93).", "For the three strongest lines above 50 cm⁻¹, the sites with at least 15% of the kinetic energy are: O7 (53%) and O2 (33%) in the A line at 665 cm⁻¹; O6 (50%) and O5 (45%) in the E line at 663 cm⁻¹; Ta3 (48%) and Ta2 (45%) in the E line at 106 cm⁻¹. An element's sites are numbered in the structure's order.", "The lowest frequency is too near zero to tell whether the crystal would distort, since for such a vibration a real one under 20 cm⁻¹ can't be told from an imaginary one.", "The polar mode at 15 cm⁻¹ is so soft that a small error in the forces would move it far.", "Polar modes are given at their transverse frequencies, with only the Raman area that is scattered within about 15 cm⁻¹ of those. Their longitudinal and oblique waves scatter at other frequencies, up to 1120 cm⁻¹, and are left out of the lines, the total and the shares."]}, "run_times": {"this_property": ["r²SCAN DFPT Γ-point phonons, permittivity and Born charges with their ground state (35 atoms, 24 k-points, further k-points of its own for the field's response): 88 s on 16 vCPUs (AMD EPYC).", "r²SCAN DFPT Γ-point phonons with their ground state (35 atoms, 80 k-points): 3.0 min on 16 vCPUs (AMD EPYC).", "r²SCAN DFPT Raman tensors and χ⁽²⁾ with their ground state (35 atoms, 10 k-points, 40-point k-mesh for the density and further k-points of its own for the field's response): 5.2 min on 16 vCPUs (Intel Xeon).", "Together these used 2.6 vCPU-hours."]}}